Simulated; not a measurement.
{"formula": "PaNpZr2N4", "space_group": "P2/m", "property": "band gap", "method": {"name": "HSE06, without phonons or spin–orbit coupling", "program": "dft", "known_error": "In our tests HSE06 left no gap in two magnets that are measured to have one of about 1 eV or more."}, "notes": ["The calculation keeps the crystal's symmetry, so it could miss a gap that needs orbitals or charges to order, or atoms to pair.", "The remaining notes are on the crystal's structure and ground state.", "Few compounds of Pa have been made, so a missing competing phase is likelier than usual.", "A partly filled 5f shell has several states in r²SCAN, and a calculation can end in one that is up to 0.1 eV per atom above the lowest, with another gap and another ranking of the magnetic orders. In our tests, r²SCAN's volumes for metals with moments on uranium, plutonium or americium ran from 6% too small to 15% too large.", "The ground state's moments on neptunium are the spins alone, without the orbital moments that spin–orbit coupling brings. The real moments on neptunium, and their order, may be quite different, and in many such metals they vanish.", "DFT can miss strong correlation in the 5f bands of protactinium and neptunium, so the real states at the Fermi level may be quite different.", "r²SCAN can give a metal moments that are too large, or that the real one lacks, and can choose the wrong order."], "caution": "Some of these results are doubtful; see the notes after them.", "values": {"band_gap_eV": 0.0}, "structure": {"cell": {"a": 5.753, "b": 3.339, "c": 5.931, "beta": 108.95}, "sites": [["Pa", "1a", 0, 0, 0], ["Np", "1e", 0.5, 0.5, 0], ["Zr", "1f", 0, 0.5, 0.5], ["Zr", "1g", 0.5, 0, 0.5], ["N", "2m", 0.2366, 0, 0.7269], ["N", "2n", 0.2531, 0.5, 0.2738]], "relaxed_in": "r²SCAN", "starting_structure": "a calculated one from the Alexandria database"}, "ground_state": {"method": "r²SCAN", "program": "dft", "energy_above_hull_meV_per_atom": 0, "band_gap_eV": 0.0, "band_gap_with_spin_orbit_eV": 0.0, "magnetic_order": "antiferromagnetic"}, "notes_on_the_results": {"notes": ["HSE06's state is the lower of two that were found with the d or f orbitals filled differently, by 3 meV per atom."]}, "run_times": {"this_property": ["HSE06 single point with band energies, 3 runs (16 atoms, 72 k-points, bands at 10 k-points, spin-polarised): 12 to 48 min each on 16 vCPUs (Intel Xeon), summing to 79 min.", "PBEsol+U single point, 3 runs (16 atoms, 18 k-points, spin-polarised): 17 to 43 s each on 4 vCPUs (Intel Xeon), summing to 86 s.", "PBEsol+U search for the lowest filling of the orbitals (16 atoms, 18 k-points, spin-polarised, light settings): 49 s on 4 vCPUs (Intel Xeon).", "HSE06 single point with band energies, with its SCF unconverged, 3 runs (16 atoms, 72 k-points, bands at 10 k-points, spin-polarised): 4.3 to 7.5 min each on 16 vCPUs (Intel Xeon), summing to 18 min.", "Together these used 26 vCPU-hours."]}}